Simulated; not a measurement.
{"material": "amorphous SiO₂/largely crystalline HfO₂ with an oxide layer of 75% Gd and 25% In", "family": "dipole layers between amorphous silica and largely crystalline hafnia", "design": {"dopant": "Gd", "codopant": "In", "share": 25}, "added_cations_1e14_per_cm2": {"Gd": 5.44, "In": 1.81}, "method": "Learned potentials made this structure. NEP89 quenched the two films, and PET-MAD relaxed them, and then, with every mass set to 25 u, melted the middle of the stack at 5000 K, held it at 3200 K for 4.5 ps, cooled it to 1400 K in 9 ps and then to 100 K, and relaxed it. r²SCAN in VASP at 420 eV (PAW, Γ point, dipole correction) then relaxed it for up to 12 steps, towards 0.12 eV/Å. Atoms tagged 0 stayed where the potentials put them, and those tagged 2 moved as one body. A threshold shift is the vacuum step of a blank, which is the same stack with a layer of HfO₂, less this stack's. The learned potential is poor for open 4f shells, so it melted Y in place of Gd, and only the DFT relaxation tells the two apart. There Gd is trivalent, with its 4f electrons held in the core, so their levels are left out of the gap. Our DFT code has no PAW file of Eu, Gd or Yb with 4f in the core, so VASP calculated these cells. The undoped ones are our DFT code's.", "check_against_measurements": "This method missed its check: for six elements, differences between mean shifts were 0.32 V off, where 0.25 was allowed and predicting no change gives 0.44. That supports a large change's direction, and not its size. The other quantities are unchecked. Measured with Gd alone, in other stacks: about −0.35 V from a cap of unknown dose, though +0.11 V without the gate's silicon overlayer (Caraveo-Frescas et al., Applied Physics Letters, 2012). No measured shift was compared for In.", "limits": "There is no silicon channel, gate metal or fixed charge, and the layer was put at the interface by hand. The potentials have no explicit long-range electrostatics. PET-MAD's energies favour large dipoles more than r²SCAN's do, so it probably exaggerates differences between layers. The slab's free faces can set its gap. The melt's height is fixed by an assumed volume for each oxide, which the added thickness mostly repeats.", "note": "This is one small glass. Its step scatters from glass to glass by 0.6 to 1.2 V, depending on the layer, so only the mean of many is a prediction. A state's shares are of its weight inside VASP's PAW spheres, and another division would give other shares.", "zero_of_the_shifts": "The blank only adds HfO₂ to HfO₂, which should shift nothing, yet its vacuum step lies 0.26 ± 0.05 V from that of the stack with no layer, for an unknown cause. So the zero of these shifts is unsure by about that much, and those from the blank were mostly more negative than the measured ones.", "threshold_shift_of_all_cells_V": {"mean": -0.324, "standard_error": 0.075, "cells": 127, "mean_from_the_stack_with_no_layer": -0.064}, "r2SCAN": {"vacuum_step_hafnia_less_silica_eV": -2.17, "slab_gap_eV": 3.402, "highest_filled_state_shares": {"O": 0.98, "Si": 0.01, "Hf": 0.0, "Gd": 0.0, "In": 0.01}, "lowest_empty_state_shares": {"O": 0.43, "Si": 0.0, "Hf": 0.11, "Gd": 0.09, "In": 0.37}, "threshold_shift_V": 0.88, "largest_force_left_eV_per_angstrom": 0.086, "dopants": {"Gd": {"effective_coordination_number": 5.46, "oxygen_bond_angstrom": 2.285, "share_of_its_oxygens_on_Si": 0.33, "share_of_its_oxygens_on_Hf": 0.67}, "In": {"effective_coordination_number": 3.72, "oxygen_bond_angstrom": 2.045, "share_of_its_oxygens_on_Si": 0.5, "share_of_its_oxygens_on_Hf": 0.38}}, "Si_O_Si_bridges": 42, "oxygens_on_one_Si": 12, "O_O_bonds": 0}, "structure_from_the_learned_potentials": {"cell_angstrom": [10.5, 10.5, 29.0], "elements": "O Si O Si O O O Si Si Si Si O O O O O O O Si O O O O O O O O Si Si O O O Si Si Si Si O O O O O Si O Si Si O O Si O O O Si Si Si O O Si O O O O O O O O O O Si Si O O Si O O O Hf Hf O O O O Hf Hf O O Hf O O O Hf Hf O Hf O O O O O O Hf Hf Hf O Hf Hf O O O O O O O O O Hf Hf Hf O O O O Hf Hf O O O Hf O O Hf O Hf Hf O Hf O O O O Hf O O O O Gd Gd O Gd O Gd O O O O O Gd O Gd In O In O O O", "tags": "00011100100010000111001100100010110000110000111000011111110011111011111012211122112222122111112111222211121111111112222122222211112121212212222211111111111111111111", "positions_angstrom": [[5.39, 8.342, 5.845], [2.246, 3.444, 5.928], [2.34, 6.485, 7.912], [2.751, 9.232, 11.138], [8.737, 5.311, 10.631], [6.092, 2.541, 10.078], [1.194, 2.421, 5.211], [0.856, 8.887, 6.427], [8.96, 4.165, 9.552], [4.861, 2.137, 6.543], [2.404, 6.354, 6.283], [0.125, 1.775, 7.536], [9.824, 9.844, 10.216], [1.341, 10.381, 5.989], [5.27, 7.155, 8.16], [6.27, 3.005, 6.555], [5.158, 4.375, 8.403], [1.301, 9.423, 11.84], [2.703, 1.702, 10.749], [5.415, 6.698, 12.669], [3.773, 2.955, 5.636], [7.704, 4.504, 8.439], [7.69, 3.741, 16.303], [4.206, 5.351, 14.606], [3.962, 6.274, 5.915], [1.108, 8.76, 8.024], [2.679, 8.198, 9.913], [6.443, 4.4, 7.408], [5.823, 9.786, 6.458], [7.312, 9.922, 5.869], [10.209, 0.878, 12.504], [1.628, 7.661, 5.688], [5.611, 5.999, 14.121], [0.183, 4.848, 13.788], [0.986, 2.712, 8.516], [5.941, 8.342, 9.016], [6.418, 5.698, 6.416], [5.719, 9.681, 8.087], [3.642, 8.63, 12.355], [1.085, 1.992, 14.586], [4.353, 1.982, 8.094], [0.433, 1.247, 6.032], [5.031, 0.62, 5.985], [8.786, 10.09, 6.422], [0.736, 2.074, 13.014], [5.354, 8.305, 10.51], [6.103, 9.202, 12.991], [1.553, 7.498, 8.926], [9.752, 8.802, 6.159], [9.444, 0.815, 5.57], [1.853, 4.984, 5.593], [2.74, 5.529, 15.304], [10.28, 9.911, 11.762], [5.203, 8.221, 12.121], [7.475, 0.368, 10.447], [3.334, 0.207, 10.703], [7.364, 1.952, 10.864], [3.64, 2.974, 10.374], [0.121, 3.906, 9.163], [8.699, 10.322, 8.037], [7.578, 8.423, 9.368], [6.815, 4.895, 14.022], [9.987, 4.404, 15.187], [0.409, 6.904, 9.845], [1.485, 1.744, 9.704], [2.088, 3.343, 7.527], [9.292, 8.83, 12.478], [8.358, 9.87, 9.518], [4.814, 3.017, 9.256], [8.64, 2.702, 10.216], [7.226, 2.117, 12.472], [5.295, 6.881, 6.558], [3.441, 0.227, 19.587], [7.757, 0.322, 23.785], [7.429, 9.072, 21.972], [4.817, 5.487, 19.688], [7.227, 3.67, 18.264], [0.895, 7.323, 20.097], [10.198, 0.326, 23.734], [4.9, 9.078, 21.776], [3.597, 7.278, 19.896], [2.196, 3.905, 18.305], [1.067, 3.822, 22.26], [2.506, 3.82, 23.787], [4.947, 7.326, 23.734], [8.903, 5.572, 23.36], [6.059, 3.751, 20.114], [7.757, 3.822, 23.789], [2.18, 2.072, 21.973], [10.028, 2.291, 19.595], [7.426, 7.355, 18.607], [3.471, 8.847, 17.902], [6.982, 2.844, 14.358], [6.013, 0.263, 20.014], [2.507, 0.321, 23.787], [5.829, 2.186, 18.041], [5.21, 2.359, 14.727], [0.386, 0.365, 19.937], [7.429, 2.073, 21.973], [3.652, 5.571, 23.362], [3.652, 9.07, 23.36], [6.317, 3.823, 22.262], [8.837, 7.326, 20.045], [10.018, 5.645, 19.556], [10.156, 8.939, 19.697], [2.179, 9.072, 21.972], [3.064, 2.034, 17.8], [3.556, 5.502, 18.132], [2.508, 4.152, 16.187], [0.826, 3.893, 20.139], [0.486, 0.431, 16.753], [6.1, 7.316, 20.181], [6.341, 5.577, 18.279], [8.672, 9.225, 18.28], [4.595, 1.973, 19.628], [1.066, 0.322, 22.261], [8.903, 2.072, 23.362], [10.198, 3.827, 23.731], [10.152, 2.079, 21.776], [5.972, 8.736, 18.05], [7.758, 7.322, 23.786], [1.067, 7.322, 22.259], [8.902, 9.072, 23.361], [2.507, 7.32, 23.785], [10.151, 9.081, 21.775], [10.15, 5.58, 21.775], [4.68, 9.024, 19.662], [8.843, 6.205, 17.71], [8.542, 1.836, 18.258], [2.329, 7.132, 18.288], [2.179, 5.57, 21.972], [2.299, 0.079, 17.742], [6.316, 7.322, 22.261], [0.92, 8.741, 18.029], [6.316, 0.321, 22.26], [6.416, 10.081, 15.835], [7.43, 5.571, 21.974], [10.198, 7.327, 23.731], [3.545, 3.704, 19.842], [3.652, 2.071, 23.362], [4.902, 2.077, 21.778], [4.947, 3.826, 23.733], [4.948, 0.323, 23.733], [4.9, 5.58, 21.777], [4.767, 8.768, 15.994], [8.38, 5.96, 15.456], [0.957, 5.6, 18.146], [9.879, 2.37, 16.123], [2.66, 6.944, 16.118], [7.011, 0.28, 17.794], [8.823, 8.233, 15.32], [8.786, 4.019, 19.567], [6.142, 7.046, 15.258], [0.135, 3.571, 12.756], [0.517, 2.771, 17.953], [3.242, 2.147, 15.415], [3.267, 0.029, 16.017], [7.753, 9.85, 14.082], [10.041, 9.177, 16.517], [9.722, 6.069, 13.336], [9.63, 6.913, 11.423], [2.174, 1.929, 12.271], [1.688, 5.397, 14.056], [8.311, 1.375, 14.966]]}, "structure_after_r2SCAN": {"cell_angstrom": [10.5, 10.5, 29.0], "elements": "O Si O Si O O O Si Si Si Si O O O O O O O Si O O O O O O O O Si Si O O O Si Si Si Si O O O O O Si O Si Si O O Si O O O Si Si Si O O Si O O O O O O O O O O Si Si O O Si O O O Hf Hf O O O O Hf Hf O O Hf O O O Hf Hf O Hf O O O O O O Hf Hf Hf O Hf Hf O O O O O O O O O Hf Hf Hf O O O O Hf Hf O O O Hf O O Hf O Hf Hf O Hf O O O O Hf O O O O Gd Gd O Gd O Gd O O O O O Gd O Gd In O In O O O", "tags": "00011100100010000111001100100010110000110000111000011111110011111011111012211122112222122111112111222211121111111112222122222211112121212212222211111111111111111111", "positions_angstrom": [[5.39, 8.342, 5.845], [2.246, 3.444, 5.928], [2.34, 6.485, 7.912], [2.781, 9.197, 11.115], [8.722, 5.23, 10.644], [6.134, 2.471, 10.017], [1.194, 2.421, 5.211], [0.856, 8.887, 6.427], [8.958, 4.121, 9.527], [4.861, 2.137, 6.543], [2.404, 6.354, 6.283], [0.125, 1.775, 7.536], [9.85, 9.686, 10.153], [1.341, 10.381, 5.989], [5.27, 7.155, 8.16], [6.27, 3.005, 6.555], [5.158, 4.375, 8.403], [1.339, 9.411, 11.813], [2.759, 1.664, 10.725], [5.309, 6.466, 12.532], [3.773, 2.955, 5.636], [7.704, 4.504, 8.439], [7.666, 3.505, 16.169], [4.195, 5.035, 14.467], [3.962, 6.274, 5.915], [1.108, 8.76, 8.024], [2.702, 8.187, 9.88], [6.443, 4.4, 7.408], [5.823, 9.786, 6.458], [7.312, 9.922, 5.869], [10.18, 0.814, 12.337], [1.628, 7.661, 5.688], [5.571, 5.718, 13.956], [0.176, 4.694, 13.679], [0.986, 2.712, 8.516], [5.941, 8.342, 9.016], [6.418, 5.698, 6.416], [5.719, 9.681, 8.087], [3.607, 8.507, 12.334], [1.004, 1.802, 14.457], [4.353, 1.982, 8.094], [0.433, 1.247, 6.032], [5.031, 0.62, 5.985], [8.786, 10.09, 6.422], [0.715, 1.967, 12.885], [5.356, 8.272, 10.505], [6.035, 8.922, 13.037], [1.553, 7.498, 8.926], [9.752, 8.802, 6.159], [9.444, 0.815, 5.57], [1.853, 4.984, 5.593], [2.743, 5.252, 15.176], [10.305, 9.821, 11.686], [5.143, 8.026, 12.084], [7.516, 0.274, 10.438], [3.392, 0.164, 10.691], [7.404, 1.87, 10.793], [3.702, 2.942, 10.403], [0.121, 3.906, 9.163], [8.699, 10.322, 8.037], [7.578, 8.363, 9.332], [6.783, 4.634, 13.839], [9.987, 4.198, 15.059], [0.434, 6.876, 9.856], [1.533, 1.747, 9.692], [2.088, 3.343, 7.527], [9.352, 8.729, 12.436], [8.381, 9.788, 9.485], [4.843, 3.005, 9.25], [8.668, 2.627, 10.137], [7.274, 1.994, 12.396], [5.295, 6.881, 6.558], [3.465, -0.057, 19.428], [7.754, 0.022, 23.596], [7.426, 8.772, 21.783], [4.837, 5.206, 19.512], [7.246, 3.393, 18.135], [0.912, 7.032, 19.93], [10.195, 0.027, 23.545], [4.898, 8.778, 21.586], [3.622, 6.988, 19.718], [2.226, 3.614, 18.16], [1.064, 3.522, 22.072], [2.503, 3.52, 23.598], [4.945, 7.026, 23.545], [8.9, 5.272, 23.172], [6.085, 3.47, 19.953], [7.754, 3.522, 23.6], [2.177, 1.772, 21.784], [10.057, 2.003, 19.435], [7.447, 7.08, 18.468], [3.461, 8.581, 17.756], [6.966, 2.62, 14.267], [6.016, -0.032, 19.849], [2.504, 0.021, 23.598], [5.848, 1.929, 17.895], [5.213, 2.051, 14.557], [0.413, 0.062, 19.771], [7.426, 1.773, 21.784], [3.649, 5.271, 23.173], [3.65, 8.77, 23.171], [6.314, 3.523, 22.073], [8.858, 7.031, 19.89], [10.034, 5.363, 19.387], [10.174, 8.64, 19.524], [2.176, 8.772, 21.783], [3.102, 1.751, 17.662], [3.574, 5.214, 17.977], [2.484, 3.88, 16.051], [0.848, 3.598, 19.978], [0.5, 0.164, 16.615], [6.113, 7.029, 20.013], [6.375, 5.297, 18.14], [8.687, 8.938, 18.148], [4.601, 1.686, 19.451], [1.063, 0.022, 22.072], [8.9, 1.772, 23.173], [10.195, 3.527, 23.542], [10.149, 1.779, 21.588], [5.979, 8.422, 17.885], [7.755, 7.022, 23.597], [1.064, 7.022, 22.07], [8.9, 8.772, 23.172], [2.504, 7.02, 23.596], [10.148, 8.781, 21.586], [10.148, 5.281, 21.586], [4.689, 8.735, 19.482], [8.864, 5.938, 17.571], [8.564, 1.587, 18.125], [2.348, 6.844, 18.127], [2.176, 5.27, 21.783], [2.3, -0.188, 17.6], [6.314, 7.022, 22.072], [0.931, 8.436, 17.866], [6.313, 0.021, 22.071], [6.368, 9.842, 15.698], [7.427, 5.271, 21.786], [10.195, 7.027, 23.542], [3.58, 3.421, 19.678], [3.649, 1.771, 23.174], [4.899, 1.778, 21.589], [4.944, 3.526, 23.544], [4.945, 0.023, 23.544], [4.898, 5.28, 21.588], [4.739, 8.503, 15.784], [8.332, 5.733, 15.313], [0.985, 5.305, 18.006], [9.868, 2.162, 16.014], [2.676, 6.663, 15.992], [7.025, 0.009, 17.635], [8.746, 8.008, 15.23], [8.828, 3.742, 19.395], [6.106, 6.749, 15.102], [0.129, 3.46, 12.603], [0.582, 2.446, 17.832], [3.216, 1.866, 15.21], [3.215, -0.241, 15.863], [7.76, 9.658, 13.972], [10.063, 8.91, 16.357], [9.729, 5.948, 13.293], [9.637, 6.826, 11.397], [2.21, 1.852, 12.248], [1.69, 5.204, 13.93], [8.264, 1.145, 14.896]]}, "run_times": ["melt and quench of 2 cells with the learned potential PET-MAD, 64 runs (164 atoms): 2,525 to 8,018 s each on 4 vCPUs (AMD EPYC, Intel Xeon).", "r²SCAN relaxation in VASP, 128 runs (164 atoms): 1,011 to 12,956 s each on 16 vCPUs (AMD EPYC, Intel Xeon).", "HSE06 single point in VASP, 4 runs (164 atoms): 1,352 to 2,880 s each on 16 vCPUs (AMD EPYC)."]}